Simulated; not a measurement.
{"material": "amorphous Sb₃₆Ge₃₄Te₃₀", "nominal_atomic_percent": {"Ge": 34.0, "Sb": 36.0, "Te": 30.0}, "how_its_cells_were_made": "A learned potential (a NEP) cooled 6 melts of about 100 atoms (starting temperature 1200 K) at 0.7 K/ps, under 0.3 GPa, and another, PET-MAD, annealed them. VASP, in r²SCAN+rVV10 without spin, then relaxed each glass's atoms and volume at 0 K. The melts were cooled under a load, which was chosen to bring six trial glasses near their measured densities. So fast a quench leaves more disorder than a real glass has, and the composition may really crystallise or unmix.", "cell": "Number 6 of 6. One cell's values scatter about the glass's.", "atoms_in_the_cell": {"Ge": 34, "Sb": 36, "Te": 30}, "structure": {"method": "A learned potential's quench, last relaxed in r²SCAN+rVV10 by our DFT code.", "cubic_cell_side_angstrom": 14.532, "positions_angstrom": {"Ge": [[1.58, 8.3, 0.66], [8.86, 0.35, 2.44], [10.13, 14.25, 0.43], [4.37, 13.27, 13.39], [7.34, 0.17, 5.87], [2.32, 4.74, 6.05], [13.9, 3.11, 9.32], [6.66, 14.24, 10.19], [1.45, 7.01, 2.9], [5.33, 7.25, 0.43], [3.58, 0.46, 5.25], [13.91, 6.1, 3.81], [11.8, 2.37, 10.61], [6.47, 14.42, 2.17], [13.24, 13.73, 2.21], [7.94, 11.27, 1.16], [3.19, 2.92, 0.28], [4.98, 2.48, 12.88], [3.49, 11.19, 4.66], [4.67, 0.44, 11.52], [8.32, 9.2, 14.35], [13.81, 4.59, 14.21], [12.26, 8.3, 0.33], [8.66, 7.34, 1.42], [1.8, 2.39, 9.2], [6.5, 13.05, 0.13], [12.71, 12.88, 9.25], [2.64, 4.77, 9.59], [7.65, 7.86, 3.6], [3.81, 5.89, 7.68], [14.42, 5.42, 6.13], [10.32, 11.84, 0.76], [13.73, 4.22, 2.22], [6.28, 13.65, 7.82]], "Sb": [[6.81, 7.05, 7.23], [7.78, 11.21, 3.89], [13.86, 7.44, 7.81], [8.36, 5.47, 11.64], [3.12, 4.96, 3.48], [4.98, 8.19, 2.97], [8.31, 3.96, 9.12], [8.35, 14.16, 13.03], [8.46, 3.77, 5.53], [3.07, 10.93, 13.04], [8.57, 3.0, 2.7], [1.0, 12.39, 1.64], [8.99, 1.38, 10.32], [6.49, 5.67, 4.67], [11.7, 2.55, 2.7], [5.83, 2.42, 5.95], [8.96, 8.62, 5.88], [6.85, 11.55, 10.77], [2.3, 14.48, 10.36], [6.27, 7.26, 10.71], [7.27, 11.12, 7.94], [4.57, 4.91, 11.54], [1.14, 11.15, 8.08], [1.86, 8.8, 4.86], [12.41, 1.01, 0.36], [11.89, 7.8, 3.86], [11.02, 6.25, 1.49], [11.72, 11.64, 3.0], [10.42, 12.49, 7.96], [0.62, 0.17, 12.9], [5.69, 13.12, 4.31], [10.73, 9.98, 13.37], [6.0, 9.0, 13.02], [2.18, 8.05, 7.79], [3.43, 10.95, 10.2], [9.75, 11.51, 10.67]], "Te": [[10.63, 6.37, 6.02], [13.84, 9.64, 5.79], [1.6, 13.1, 4.47], [14.19, 7.16, 13.44], [1.15, 3.22, 12.93], [1.79, 2.18, 6.53], [0.09, 5.53, 10.11], [9.43, 8.94, 9.39], [1.37, 2.82, 2.74], [13.61, 10.54, 9.97], [0.32, 11.79, 13.27], [11.59, 3.87, 12.93], [14.31, 13.65, 7.42], [12.48, 14.39, 11.48], [7.11, 5.36, 0.72], [12.81, 3.49, 6.94], [2.55, 8.34, 10.75], [3.7, 13.52, 7.52], [7.59, 2.35, 13.38], [2.86, 0.02, 0.63], [4.03, 10.64, 2.0], [5.63, 2.32, 2.62], [5.24, 9.42, 6.92], [13.15, 0.75, 4.34], [10.14, 0.74, 7.77], [3.29, 5.87, 14.03], [10.67, 6.95, 10.93], [13.93, 9.61, 1.97], [5.67, 2.94, 8.93], [9.74, 13.3, 4.39]]}}, "density": {"method": "The volume that VASP's r²SCAN+rVV10 gave after the learned potential's quench.", "known_error": "It was about 4% under the measured density in 32 chalcogenide glasses and films.", "g_per_cm3": 5.78}, "thermal_conductivity": {"method": "Calculated by the harmonic theory of Allen and Feldman, in r²SCAN+rVV10 without spin, by our plane-wave PAW DFT code. That relaxed the cell's atoms again at its volume, to 0.003 eV/Å, and found its force constants by perturbation theory, at 300 eV and Γ. They were interpolated to 4×4×4 wavevectors. The long-ranged forces of the Born charges are left out in this cell, where the filled and empty levels at that k-point, which may be a defect's, lie within 0.5 eV, and the levels there are smeared by 0.05 eV. A mode's diffusivity sums its couplings to the others by the heat flux, and we gave that sum's delta function a Gaussian's standard deviation of 0.34 meV, which is four spacings of the lower half of the modes. The modes have Bose–Einstein statistics, and the structure is frozen at every temperature. Anharmonicity, the long free paths of sound waves, any electrons' heat and a film's interfaces are left out.", "known_error": "It usually reads low, and it failed its check on changes. For about 35 chalcogenide glasses and films at room temperature, it gave a median of about 0.75 of the measured value, and 0.6 to 1.15 for eight in ten. Most bulk selenides read about 0.7, as did Ge₂Sb₂Te₅, the best-measured film, while one laboratory's films and two Te-rich glasses mostly read high. It followed the changes among bulk Ge–Ga–Se glasses, but among like tellurides it did worse than assuming none. Other temperatures are unchecked, and many such glasses soften or crystallise below 600 K.", "at_300_k_w_per_m_k": 0.169, "along_x_y_and_z_at_300_k_w_per_m_k": [0.162, 0.182, 0.164], "by_temperature_w_per_m_k": {"100 K": 0.157, "150 K": 0.164, "200 K": 0.167, "250 K": 0.168, "300 K": 0.169, "400 K": 0.17, "500 K": 0.17, "600 K": 0.17}}, "run_times": ["r²SCAN+rVV10 relaxation, perturbation theory and Allen–Feldman sums in our DFT code (100 atoms): 1,033 s on 16 vCPUs (AMD EPYC)."]}